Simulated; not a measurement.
{"formula": "Cu3PdCl8", "space_group": "C2/m", "property": "magnetic ground state among collinear orders", "method": {"name": "r²SCAN+U+rVV10 (U = 3 eV on Cu)", "program": "dft", "known_error": "It can choose the wrong order, or give one to a crystal that really has none, and on three antiferromagnets of divalent Cu in our tests, r²SCAN with a U made the strongest coupling 1.3 to 1.9 times the measured one. Its competing phases and elements may have used any of our builds. Put on one zero, their energies agreed within 0.13 meV per atom in nine of ten, but about one magnetic run in fifty ended in another state."}, "notes": ["The moments are spins alone, and a site's is that within a sphere whose radius is about 0.4 of its atom's shortest bond.", "A label such as Cu1 counts that element's sites, in the structure's order.", "In our tests on five chlorides and bromides, the gap in r²SCAN with a U was up to 1.5 eV too narrow.", "Where Cu is beyond divalent, the gap and the moments can be false: r²SCAN with a U gave both to LaCuO₃, whose films are paramagnetic metals (Wang et al., arXiv:2504.07369, 2025)."], "caution": "Some of these results are doubtful; see the notes after them.", "structure": {"cell": {"a": 13.261, "b": 6.62, "c": 6.747, "beta": 117.4}, "sites": [["Cu", "2a", 0, 0, 0], ["Cu", "4f", 0.25, 0.25, 0.5], ["Pd", "2b", 0, 0.5, 0], ["Cl", "4i", 0.229, 0, 0.7088], ["Cl", "4i", 0.2526, 0, 0.2677], ["Cl", "8j", -0.0024, 0.2474, 0.2331]], "relaxed_in": "r²SCAN+U+rVV10 (U = 3 eV on Cu)", "starting_structure": "a calculated one from the Alexandria database"}, "values": {"magnetic_order": "antiferromagnetic", "kind_of_order_is_decided_in_this_method": true, "net_moment_μB_per_formula_unit": 0.0, "site_moments_μB": {"Cu1": [0.59, -0.59], "Cu2": [0.57, -0.57], "Cl1": [0.16, -0.16, 0.0], "Cl2": [0.16, -0.16, 0.0], "Cl3": [0.08, -0.08]}, "list_of_orders": [{"order": "the ground state's order (spins opposed in half of the Cu2–Cu2 pairs at 3.32 Å, 3/4 of the Cu1–Cu2 pairs at 3.84 Å and 1/4 at 5.96 Å)", "energy_meV_per_magnetic_atom": -10.2}, {"order": "spins opposed in half of the Cu2–Cu2 pairs at 3.32 Å, 1/4 of the Cu1–Cu2 pairs at 3.84 Å and 3/4 at 5.96 Å", "energy_meV_per_magnetic_atom": -10.0}, {"order": "spins opposed in none of the Cu2–Cu2 pairs at 3.32 Å, all of the Cu1–Cu2 pairs at 3.84 Å and none at 5.96 Å", "energy_meV_per_magnetic_atom": -3.6}, {"order": "parallel spins", "energy_meV_per_magnetic_atom": 0}, {"order": "spins opposed in all of the Cu2–Cu2 pairs at 3.32 Å, half of the Cu1–Cu2 pairs at 3.84 Å and half at 5.96 Å", "energy_meV_per_magnetic_atom": 8.2}]}, "ground_state": {"method": "r²SCAN+U+rVV10", "program": "dft", "energy_above_hull_meV_per_atom": 15}, "notes_on_the_results": {"notes": ["By their coarse meshes of k-points, the list's energies can be several meV off.", "Spins are opposed in half of the Cu2–Cu2 pairs at 3.31 Å and in 3/4 of the Cu1–Cu2 pairs at 3.85 Å. The spins form (111) layers 1.9 Å apart, two up and two down.", "This is the lowest state found from 18 collinear starts. The list's distances and energies, per Cu, are from rougher runs with fewer k-points, on the structure relaxed from parallel spins. With the two compared states relaxed and with the full k-points, this state lies 10.8 meV per Cu below parallel spins. The list leaves out further states, from −3.5 up.", "In its magnetic order, a distortion shifts atoms by up to 0.01 Å, which is averaged out in the structure that is given. Before that averaging, Cu1 has 6 Cl (4 at 2.28, 1 at 2.97 and 1 at 3.00 Å).", "The electrons with a U may settle in several states, and this is the lowest that a search found in this cell."]}}